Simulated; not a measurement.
{"series": "Ions by the loss of Ph from MPh(OMe)3, in the gas", "what_changes": "the central atom, M", "about": "These values are gathered from the members' own records, and the series may have further members that aren't given here. A pair of members is compared in the methods that have both. The methods disagree on it if two put it in opposite orders, each by more than any stated margin, and it's otherwise too close to tell if one is within that margin. Signs are counted likewise. A percentage is null where the mean size is within the margin. Agreement between methods doesn't show that they're right.", "quantities": [{"quantity": "the threshold at 0 K of dissociative attachment, with the electron on what is lost, in eV", "methods_and_checks": ["A threshold is the least energy that an electron has to bring for the parts at rest, with no barrier or resonance calculated, and a negative one means that the step gives out energy. Single points in PySCF, in a triple-zeta basis with diffuse functions (quadruple zeta for CCSD(T)), on ωB97X-D3(BJ) structures, with a shared spin–orbit shift and, unless the value is vertical, zero-point energy. A member may never have been made. Each ion has the lowest form that any start reached. Other isomers weren't searched for, and may lie lower. Thresholds of attachment aren't checked against measurements."], "members": [{"member": "e⁻ + TiPh(OMe)3 → Ti(OMe)3 + Ph⁻", "ωB97M-V": 1.65, "PBE0-D3(BJ)": 1.85, "r²SCAN-D4": 2.0, "B2GP-PLYP-D3(BJ)": 1.99}, {"member": "e⁻ + ZrPh(OMe)3 → Zr(OMe)3 + Ph⁻", "ωB97M-V": 2.41, "PBE0-D3(BJ)": 2.48, "r²SCAN-D4": 2.39, "B2GP-PLYP-D3(BJ)": 2.57}, {"member": "e⁻ + HfPh(OMe)3 → Hf(OMe)3 + Ph⁻", "ωB97M-V": 2.78, "PBE0-D3(BJ)": 2.8, "r²SCAN-D4": 2.71, "B2GP-PLYP-D3(BJ)": 2.9}, {"member": "e⁻ + SiPh(OMe)3 → Si(OMe)3 + Ph⁻", "ωB97M-V": 3.56, "PBE0-D3(BJ)": 3.49, "r²SCAN-D4": 3.36, "B2GP-PLYP-D3(BJ)": 3.55}], "agreement": {"margin": 0.05, "all methods": {"on_each_member's_sign": {"agree": 4, "disagree": 0}, "on_each_pair's_order": {"agree": 6, "disagree": 0}}, "PBE0-D3(BJ) against ωB97M-V": {"on_each_member's_sign": {"agree": 4, "disagree": 0}, "on_each_pair's_order": {"agree": 6, "disagree": 0}, "mean_difference": 0.055, "mean_absolute_difference_as_percent_of_the_mean_size": 3.5, "mean_absolute_difference_in_changes_between_members_as_percent_of_their_mean_size": 14.1}, "r²SCAN-D4 against ωB97M-V": {"on_each_member's_sign": {"agree": 4, "disagree": 0}, "on_each_pair's_order": {"agree": 6, "disagree": 0}, "mean_difference": 0.015, "mean_absolute_difference_as_percent_of_the_mean_size": 6.2, "mean_absolute_difference_in_changes_between_members_as_percent_of_their_mean_size": 27.9}, "B2GP-PLYP-D3(BJ) against ωB97M-V": {"on_each_member's_sign": {"agree": 4, "disagree": 0}, "on_each_pair's_order": {"agree": 6, "disagree": 0}, "mean_difference": 0.152, "mean_absolute_difference_as_percent_of_the_mean_size": 6.1, "mean_absolute_difference_in_changes_between_members_as_percent_of_their_mean_size": 17.9}}}, {"quantity": "the threshold at 0 K of dissociative ionisation, in eV", "methods_and_checks": ["A threshold is the least energy that an electron has to bring for the parts at rest, with no barrier or resonance calculated, and a negative one means that the step gives out energy. Single points in PySCF, in a triple-zeta basis with diffuse functions (quadruple zeta for CCSD(T)), on ωB97X-D3(BJ) structures, with a shared spin–orbit shift and, unless the value is vertical, zero-point energy. A member may never have been made. Each ion has the lowest form that any start reached. Other isomers weren't searched for, and may lie lower. The check that follows covers only the members that are marked as within it. On 16 measured thresholds of dissociative ionisation (of halomethanes, three hydrides and three carbonyls), ωB97M-V is off by a mean of 0.25 eV (2.1%), which passes the limit of 3% that was set beforehand, as do its trends."], "members": [{"member": "e⁻ + TiPh(OMe)3 → Ti(OMe)3⁺ + Ph + 2 e⁻", "ωB97M-V": 9.54, "PBE0-D3(BJ)": 9.4, "r²SCAN-D4": 9.26, "B2GP-PLYP-D3(BJ)": 9.48}, {"member": "e⁻ + ZrPh(OMe)3 → Zr(OMe)3⁺ + Ph + 2 e⁻", "ωB97M-V": 9.41, "PBE0-D3(BJ)": 9.27, "r²SCAN-D4": 9.11, "B2GP-PLYP-D3(BJ)": 9.44}, {"member": "e⁻ + HfPh(OMe)3 → Hf(OMe)3⁺ + Ph + 2 e⁻", "ωB97M-V": 9.84, "PBE0-D3(BJ)": 9.69, "r²SCAN-D4": 9.56, "B2GP-PLYP-D3(BJ)": 9.86}, {"member": "e⁻ + SiPh(OMe)3 → Si(OMe)3⁺ + Ph + 2 e⁻", "ωB97M-V": 10.63, "PBE0-D3(BJ)": 10.58, "r²SCAN-D4": 10.43, "B2GP-PLYP-D3(BJ)": 10.59}], "agreement": {"margin": 0.05, "all methods": {"on_each_member's_sign": {"agree": 4, "disagree": 0}, "on_each_pair's_order": {"agree": 5, "disagree": 0, "too_close_to_tell": 1}}, "PBE0-D3(BJ) against ωB97M-V": {"on_each_member's_sign": {"agree": 4, "disagree": 0}, "on_each_pair's_order": {"agree": 6, "disagree": 0}, "mean_difference": -0.12, "mean_absolute_difference_as_percent_of_the_mean_size": 1.2, "mean_absolute_difference_in_changes_between_members_as_percent_of_their_mean_size": 7.6}, "r²SCAN-D4 against ωB97M-V": {"on_each_member's_sign": {"agree": 4, "disagree": 0}, "on_each_pair's_order": {"agree": 6, "disagree": 0}, "mean_difference": -0.265, "mean_absolute_difference_as_percent_of_the_mean_size": 2.7, "mean_absolute_difference_in_changes_between_members_as_percent_of_their_mean_size": 7.6}, "B2GP-PLYP-D3(BJ) against ωB97M-V": {"on_each_member's_sign": {"agree": 4, "disagree": 0}, "on_each_pair's_order": {"agree": 5, "disagree": 0, "too_close_to_tell": 1}, "mean_difference": -0.0125, "mean_absolute_difference_as_percent_of_the_mean_size": 0.4, "mean_absolute_difference_in_changes_between_members_as_percent_of_their_mean_size": 8.3}}}, {"quantity": "the threshold at 0 K of dissociative attachment, with the electron on what remains, in eV", "methods_and_checks": ["A threshold is the least energy that an electron has to bring for the parts at rest, with no barrier or resonance calculated, and a negative one means that the step gives out energy. Single points in PySCF, in a triple-zeta basis with diffuse functions (quadruple zeta for CCSD(T)), on ωB97X-D3(BJ) structures, with a shared spin–orbit shift and, unless the value is vertical, zero-point energy. A member may never have been made. Each ion has the lowest form that any start reached. Other isomers weren't searched for, and may lie lower. Thresholds of attachment aren't checked against measurements."], "members": [{"member": "e⁻ + TiPh(OMe)3 → Ti(OMe)3⁻ + Ph", "ωB97M-V": 2.71, "PBE0-D3(BJ)": 2.86, "r²SCAN-D4": 2.9, "B2GP-PLYP-D3(BJ)": 3.09}, {"member": "e⁻ + ZrPh(OMe)3 → Zr(OMe)3⁻ + Ph", "ωB97M-V": 3.28, "PBE0-D3(BJ)": 3.19, "r²SCAN-D4": 3.08, "B2GP-PLYP-D3(BJ)": 3.33}, {"member": "e⁻ + HfPh(OMe)3 → Hf(OMe)3⁻ + Ph", "ωB97M-V": 3.57, "PBE0-D3(BJ)": 3.43, "r²SCAN-D4": 3.34, "B2GP-PLYP-D3(BJ)": 3.59}, {"member": "e⁻ + SiPh(OMe)3 → Si(OMe)3⁻ + Ph", "ωB97M-V": 3.15, "PBE0-D3(BJ)": 3.11, "r²SCAN-D4": 2.99, "B2GP-PLYP-D3(BJ)": 3.32}], "agreement": {"margin": 0.05, "all methods": {"on_each_member's_sign": {"agree": 4, "disagree": 0}, "on_each_pair's_order": {"agree": 5, "disagree": 0, "too_close_to_tell": 1}}, "PBE0-D3(BJ) against ωB97M-V": {"on_each_member's_sign": {"agree": 4, "disagree": 0}, "on_each_pair's_order": {"agree": 6, "disagree": 0}, "mean_difference": -0.03, "mean_absolute_difference_as_percent_of_the_mean_size": 3.3, "mean_absolute_difference_in_changes_between_members_as_percent_of_their_mean_size": 33.9}, "r²SCAN-D4 against ωB97M-V": {"on_each_member's_sign": {"agree": 4, "disagree": 0}, "on_each_pair's_order": {"agree": 6, "disagree": 0}, "mean_difference": -0.1, "mean_absolute_difference_as_percent_of_the_mean_size": 6.1, "mean_absolute_difference_in_changes_between_members_as_percent_of_their_mean_size": 48.0}, "B2GP-PLYP-D3(BJ) against ωB97M-V": {"on_each_member's_sign": {"agree": 4, "disagree": 0}, "on_each_pair's_order": {"agree": 5, "disagree": 0, "too_close_to_tell": 1}, "mean_difference": 0.155, "mean_absolute_difference_as_percent_of_the_mean_size": 4.9, "mean_absolute_difference_in_changes_between_members_as_percent_of_their_mean_size": 44.3}}}]}